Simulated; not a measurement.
{"formula": "BaMgZnS3", "space_group": "Cmcm", "property": "band gap under pressure", "method": {"name": "r²SCAN, from cells of slightly less and more volume with the shape and atoms relaxed, at 0 K", "program": "dft", "known_error": "In our tests of r²SCAN on nine mostly stiff crystals without moments, the gap's dE/d ln V was on average 1.0 eV from the measured one and its dE/dP 7 meV per GPa, though a soft crystal's error per GPa can be many times that."}, "notes": ["The remaining notes are on the crystal's structure and ground state.", "The gap in r²SCAN is typically 20 to 30% too narrow, by our tests."], "caution": "Some of these results are doubtful; see the notes after them.", "structure": {"cell": {"a": 3.97, "b": 13.571, "c": 9.92}, "sites": [["Ba", "4c", 0, 0.2524, 0.25], ["Mg", "4a", 0, 0, 0], ["Zn", "4c", 0, 0.5325, 0.25], ["S", "4c", 0, 0.9361, 0.25], ["S", "8f", 0, 0.3737, 0.5575]], "relaxed_in": "r²SCAN", "starting_structure": "a calculated one from the Alexandria database"}, "values": {"gap_slope_with_pressure_meV_per_GPa": -26.9, "gap_slope_with_log_volume_eV": 1.38, "least_direct_gap_slope_with_log_volume_eV": 0.25, "hydrostatic_bulk_modulus_GPa": 51.1}, "ground_state": {"method": "r²SCAN", "program": "dft", "energy_above_hull_meV_per_atom": 35, "band_gap_eV": 2.61, "magnetic_order": "none"}, "notes_on_the_results": {"notes": ["With 2% less and more volume (steps of 0.02 in ln V), and the shape and atoms relaxed, the pressure changes by +1.07 and −0.97 GPa, which is a bulk modulus of 51.1 GPa. Each 1% of volume changes a by 0.24%, b by 0.34% and c by 0.42%.", "The r²SCAN gap changes by −30 meV when squeezed and by +26 meV when stretched, so dE/d ln V is 1.38 eV and dE/dP is −26.9 meV per GPa.", "The least direct gap changes by −6 meV when squeezed and by +4 meV when stretched, so its dE/d ln V is 0.25 eV and its dE/dP is −4.9 meV per GPa.", "A slope of under 1 eV in the volume is within the method's error, so even its sign is unsure."]}, "run_times": {"this_property": ["r²SCAN relaxation in a fixed cell, 6 runs (12 atoms, 144 k-points): from 4 s (2 steps) to 12 s (4 steps) on 16 vCPUs (AMD EPYC), summing to 52 s.", "r²SCAN single point with band energies, 3 runs (12 atoms, 48 k-points): from 11 s to 12 s (both of those: bands at 31 k-points) on 4 vCPUs (AMD EPYC), summing to 35 s.", "Together these used 16 vCPU-minutes."]}}